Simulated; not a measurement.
{"formula": "AcRe2O8Br", "space_group": "C2/m", "property": "effective masses", "method": {"name": "r²SCAN without spin–orbit coupling or phonons, as the bare bands' conductivity masses, averaged over each edge's carriers at 300 K", "program": "The DFT code and BoltzTraP2 26.3.1"}, "notes": ["A carrier's mass is the harmonic mean over directions.", "The distance to the next band is the least at one k-point, among the states within 0.1 eV of the edge.", "A density-of-states mass gives the effective density of states at 300 K, and can lie under the conductivity mass where a band isn't parabolic.", "Spin–orbit coupling on its heavy atoms can change the masses markedly.", "Values are capped at 50 mₑ. A heavier mass is only rough, and the interpolation's noise can make it far too light.", "Coordinates of k are in the reciprocal axes of the conventional cell.", "The remaining notes are on the crystal's structure and ground state.", "The gap in r²SCAN is typically 20 to 30% too narrow, by our tests.", "With spin–orbit coupling a gap in r²SCAN is usually too narrow, so it needn't be nearer the real one than the gap without."], "caution": "Some of these results are doubtful; see the notes after them.", "values": {"electron_mass_mₑ": 1.7, "electron_masses_by_direction_mₑ": {"along b": 1.2, "at 4° from a": 1.3, "at 4° from the normal to the ab plane": 5.2}, "electron_density_of_states_mass_mₑ": 1.9, "effective_density_of_conduction_states_at_300_K_per_cm3": 6.5e+19, "conduction_bottom_at": "Γ", "distance_to_the_next_conduction_band_eV": 0.0, "hole_mass_mₑ": 37, "hole_masses_by_direction_mₑ": {"at 2° from a": 24, "along b": 45, "at 2° from the normal to the ab plane": "over 50"}, "hole_density_of_states_mass_mₑ": 26, "effective_density_of_valence_states_at_300_K_per_cm3": 3.3e+21, "valence_top_at": "near k = (1, 0.31, 0)", "distance_to_the_next_valence_band_eV": 0.02}, "structure": {"cell": {"a": 12.354, "b": 7.078, "c": 6.16, "beta": 94.33}, "sites": [["Ac", "2a", 0, 0, 0], ["Re", "4i", 0.3244, 0, 0.7763], ["O", "4i", 0.1997, 0, 0.8882], ["O", "4i", 0.3051, 0, 0.4999], ["O", "8j", 0.1029, 0.3003, 0.1383], ["Br", "2c", 0, 0, 0.5]], "relaxed_in": "r²SCAN", "starting_structure": "a calculated one from the Alexandria database"}, "ground_state": {"method": "r²SCAN", "program": "dft", "energy_above_hull_meV_per_atom": 20, "magnetic_order": "none"}, "notes_on_the_results": {"notes": ["Holes, whose edge lies at a point near k = (1, 0.31, 0): 23.8 mₑ at 2° from a, 45.2 along b and 57 at 2° from the normal to the ab plane, with a harmonic mean of 36.7. Their density-of-states mass, with all bands and valleys, is 25.7 mₑ. At the edge's own wavevector, the next band lies 0.04 eV lower. Among the states within 0.1 eV of the edge, that vertical distance falls to about 0.02 eV."], "on_the_method": {"known_error": "We have no test on bands as narrow as its holes', whose masses depend strongly on the functional, and whose real carriers often hop as small polarons, while in our tests the electrons' masses of 12 semiconductors were 8% off HSE06's."}}, "run_times": {"this_property": ["r²SCAN single point with band energies, 5 runs (12 atoms, 48 k-points): from 10 s (bands at 57 k-points) to 50 s (bands at 320 k-points) on 16 vCPUs (Intel Xeon), summing to 2.6 min.", "r²SCAN single point with band energies (12 atoms, 48 k-points, bands at 1 k-point): 23 s on 4 vCPUs (Intel Xeon).", "BoltzTraP2, band interpolation and Boltzmann transport (12 atoms, 6 bands, 533 irreducible k-points): 6 s on 4 vCPUs (Intel Xeon).", "Together these used 44 vCPU-minutes."]}}